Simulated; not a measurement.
{"formula": "Cs2Rb2RuO4", "space_group": "C2/m", "property": "effective masses", "method": {"name": "r²SCAN without spin–orbit coupling or phonons, as the bare bands' conductivity masses, averaged over each edge's carriers at 300 K", "program": "The DFT code and BoltzTraP2 26.3.1"}, "notes": ["A carrier's mass is the harmonic mean over directions.", "The distance to the next band is the least at one k-point, among the states within 0.1 eV of the edge.", "The masses are averaged over magnetic domains.", "The moments are held in their order, which a real crystal may have lost at 300 K. Another order, even of nearly the same energy, can halve or double a heavy mass.", "Values are capped at 50 mₑ. A heavier mass is only rough, and the interpolation's noise can make it far too light.", "The remaining notes are on the crystal's structure and ground state.", "r²SCAN can choose the wrong magnetic order, or give one to a crystal that really has none."], "caution": "Some of these results are doubtful; see the notes after them.", "structure": {"cell": {"a": 10.292, "b": 6.605, "c": 6.384, "beta": 109.37}, "sites": [["Cs", "4i", 0.3848, 0, 0.1671], ["Rb", "4i", 0.1919, 0, 0.5867], ["Ru", "2a", 0, 0, 0], ["O", "8j", 0.1077, 0.2026, 0.1895]], "relaxed_in": "r²SCAN", "starting_structure": "a calculated one, made by putting other elements into a structure from the Materials Project or the Crystallography Open Database and relaxing it with the learned potential PET-OMat"}, "values": {"electron_mass_mₑ": 9.6, "electron_masses_by_direction_mₑ": {"along a": 5.5, "along b": 9.9, "normal to the ab plane": 34}, "electron_density_of_states_mass_mₑ": 7.8, "effective_density_of_conduction_states_at_300_K_per_cm3": 5.4e+20, "distance_to_the_next_conduction_band_of_its_spin_eV": 0.67, "hole_mass_mₑ": 20, "hole_masses_by_direction_mₑ": {"along a": 11, "along b": 22, "normal to the ab plane": "over 50"}, "hole_density_of_states_mass_mₑ": 12, "effective_density_of_valence_states_at_300_K_per_cm3": 1.1e+21, "distance_to_the_next_valence_band_of_its_spin_eV": 0.0}, "ground_state": {"method": "r²SCAN", "program": "dft", "energy_above_hull_meV_per_atom": 0, "magnetic_order": "antiferromagnetic", "kind_of_order_is_decided_in_this_method": false}, "notes_on_the_results": {"notes": ["Holes: 11.1 mₑ along a, 21.6 along b and 65 normal to the ab plane, with a harmonic mean of 19.8. Their density-of-states mass, with all bands and valleys, is 12.1 mₑ. At the edge's own wavevector, the next band of its spin lies 0.12 eV lower. Among the states within 0.1 eV of the edge, that vertical distance falls to zero.", "The gap of these bands, 0.67 eV, is well under HSE06's, 1.98, so their edges may be other states than the real ones, or have other shapes.", "The magnetic cell is twice as large as the crystal's primitive cell. That folds the bands, so the next band can be the same one, brought from another wavevector.", "The remaining notes are on the crystal's structure and ground state.", "The magnetic order is undecided, since the lowest states are too close to rank with confidence.", "The gap depends on the order: in r²SCAN and on the same k-points, another state, with a net moment of 2.0 μB per formula unit, has a gap that is 0.11 eV narrower.", "Without a U, the gap in r²SCAN of a compound with moments on an open d shell can be several times too narrow.", "The ground state leaves out spin–orbit coupling, which is strong on Ru, and can change or remove the moments, and with them the order and any gap."], "on_the_method": {"known_error": "We have no test on magnets or on bands as narrow as its electrons' and holes', whose masses depend strongly on the functional, and whose real carriers often hop as small polarons."}}, "run_times": {"this_property": ["r²SCAN single point with band energies, 4 runs (18 atoms, 90 k-points, spin-polarised): from 32 s (bands at 74 k-points) to 65 s (bands at 320 k-points) on 16 vCPUs, summing to 3.2 min.", "BoltzTraP2, band interpolation and Boltzmann transport (18 atoms, 6 bands, 335 irreducible k-points): 6 s on 4 vCPUs (Intel Xeon).", "Together these used 51 vCPU-minutes."]}}